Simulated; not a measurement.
{"formula": "Ag2GaBS4", "space_group": "I-4", "property": "surface energy and band edges", "of": {"face": "(1 0 2)", "terminations": ["2 S, with Ag2GaBS at 0.18 Å beneath it as cut", "S, with Ag2GaBS at 0.32 Å beneath it as cut"]}, "method": {"name": "r²SCAN on a slab, with HSE06 for the band edges that are marked so", "program": "dft", "known_error": "In our tests on ten faces, ionisation energies were on average 0.4 eV off in HSE06 and 0.8 in r²SCAN, and up to 1.1 and 1.7 too low (MgO), and seven faces' affinities 0.3 and 0.4 eV off on average, and up to 0.9 and 1.2; the surface energy is untested."}, "notes": ["The band edges are the crystal's own, and leave out the face's states in the gap, which either side may hold.", "The cut breaks 4.8 Ag–S (2.52 to 2.60 Å), 2.4 B–S (1.94 Å) and 2.4 Ga–S (2.29 Å) bonds per nm², for the two new faces together.", "The slab's two sides differ, so its energy and stress are their means, and any pair of numbers is in the order of the terminations.", "The slab is bare and stoichiometric. A learned potential (PET-OMat) chose its cut and starting positions, from which r²SCAN relaxed it, with its middle held. A reconstruction may have been missed.", "The remaining notes are on the crystal's structure and ground state.", "r²SCAN puts Cu's and Ag's filled d levels too high, so such a compound's gap is typically 0.6 to 1.1 eV too narrow, and can close."], "structure": {"cell": {"a": 5.611, "c": 9.543}, "sites": [["Ag", "2a", 0, 0, 0], ["Ag", "2c", 0, 0.5, 0.25], ["Ga", "2b", 0, 0, 0.5], ["B", "2d", 0, 0.5, 0.75], ["S", "8g", 0.1853, 0.2802, 0.637]], "relaxed_in": "r²SCAN", "starting_structure": "a calculated one from the Alexandria database", "slab": {"atoms": 72, "thickness_A": 16.4, "surface_cell": {"a": 5.61, "b": 14.73, "gamma": 90.0}}}, "values": {"mean_surface_energy_J_per_m2": 0.42, "ionisation_energy_eV": [5.96, 5.95], "electron_affinity_eV": [3.85, 3.84], "ionisation_energy_hse06_eV": [6.43, 6.43], "electron_affinity_hse06_eV": [3.61, 3.61], "filled_surface_states_above_valence_top_eV": 0.37, "empty_surface_states_below_conduction_bottom_eV": 0.22, "mean_tensile_surface_stress_averaged_over_directions_N_per_m": 0.3, "outer_atoms_move_out_from_slab_middle_A": [{"S": 0.12}, {"S": 0.38}]}, "ground_state": {"method": "r²SCAN", "program": "dft", "energy_above_hull_meV_per_atom": 20, "magnetic_order": "none"}, "run_times": {"this_property": ["The learned potential PET-OMat, first guess at the structure, which DFT may not use (8 atoms): 8 s on 4 vCPUs (AMD EPYC).", "The learned potential PET-OMat, screening and relaxations of candidate slabs, 3 runs (at most 128 atoms): from 1.7 min (1 face) to 8.5 min (13 faces) on 16 vCPUs (AMD EPYC), summing to 12 min.", "r²SCAN single point, 12 runs: from 13 s (24 atoms, 16 k-points, cell with vacuum) to 9.7 min (144 atoms, 20 k-points, cell with vacuum) on 16 vCPUs (AMD EPYC), summing to 19 min.", "r²SCAN single point, 7 runs: from 11 s (8 atoms, 112 k-points) to 58 s (24 atoms, 16 k-points, cell with vacuum) on 4 vCPUs, summing to 2.5 min.", "r²SCAN relaxation in a fixed cell, 6 runs (cell with vacuum): from 11 s (24 atoms, 9 k-points, 5 steps) to 66 s (72 atoms, 6 k-points, 6 steps) on 16 vCPUs (AMD EPYC), summing to 3.1 min.", "r²SCAN single point with band energies, 3 runs (cell with vacuum): from 56 s (40 atoms, 16 k-points, bands at 29 k-points) to 2.3 min (72 atoms, 8 k-points, bands at 22 k-points) on 16 vCPUs (AMD EPYC), summing to 4.2 min.", "r²SCAN single point with band energies (8 atoms, 4×4×4 k-mesh, bands at 1 k-point): 7 s on 4 vCPUs (AMD EPYC).", "HSE06 single point with band energies (8 atoms, 4×4×4 k-mesh, bands at 1 k-point): 45 s on 16 vCPUs (Intel Xeon).", "HSE06 single point, 3 runs (cell with vacuum): from 2.6 min (24 atoms, 4 k-points) to 7.4 min (48 atoms, 3 k-points) on 16 vCPUs (AMD EPYC), summing to 15 min.", "Together these used 15 vCPU-hours.", "These runs were for 4 cuts of its faces together."]}}